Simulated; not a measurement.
{"material": "amorphous SiO₂/largely crystalline HfO₂ with an oxide layer of 75% Ge and 25% Mg", "family": "dipole layers between amorphous silica and largely crystalline hafnia", "design": {"dopant": "Mg", "codopant": "Ge", "share": 75}, "added_cations_1e14_per_cm2": {"Ge": 5.44, "Mg": 1.81}, "method": "Learned potentials made this structure. NEP89 quenched the two films, and PET-MAD relaxed them, and then, with every mass set to 25 u, melted the middle of the stack at 5000 K, held it at 3200 K for 4.5 ps, cooled it to 1400 K in 9 ps and then to 100 K, and relaxed it. r²SCAN at 500 eV (PAW, Γ point, dipole correction) then relaxed it for up to 12 steps, towards 0.12 eV/Å. Atoms tagged 0 stayed where the potentials put them, and those tagged 2 moved as one body. The undoped stacks' and crystalline oxides' values were calculated beforehand in the DFT code, with the same PAW files. A threshold shift is the vacuum step of a blank, which is the same stack with a layer of HfO₂, less this stack's.", "check_against_measurements": "This method missed its check: for six elements, differences between mean shifts were 0.32 V off, where 0.25 was allowed and predicting no change gives 0.44. That supports a large change's direction, and not its size. The other quantities are unchecked. No measured shift was compared for Ge.", "limits": "There is no silicon channel, gate metal or fixed charge, and the layer was put at the interface by hand. The potentials have no explicit long-range electrostatics. PET-MAD's energies favour large dipoles more than r²SCAN's do, so it probably exaggerates differences between layers. The slab's free faces can set its gap. The melt's height is fixed by an assumed volume for each oxide, which the added thickness mostly repeats.", "note": "This is one small glass. Its step scatters from glass to glass by 0.6 to 1.2 V, depending on the layer, so only the mean of many is a prediction. A state's shares are as the DFT code divides it among the atoms, and another division would give other shares.", "zero_of_the_shifts": "The blank only adds HfO₂ to HfO₂, which should shift nothing, yet its vacuum step lies 0.26 ± 0.05 V from that of the stack with no layer, for an unknown cause. So the zero of these shifts is unsure by about that much, and those from the blank were mostly more negative than the measured ones. This layer's mean shift is negative from the blank and positive from the stack with no layer, so the calculation doesn't show which way it moves a threshold.", "threshold_shift_of_all_cells_V": {"mean": -0.193, "standard_error": 0.07, "cells": 127, "mean_from_the_stack_with_no_layer": 0.063}, "r2SCAN": {"vacuum_step_hafnia_less_silica_eV": -1.114, "slab_gap_eV": 4.123, "highest_filled_state_shares": {"O": 0.95, "Si": 0.0, "Hf": 0.05, "Mg": 0.0, "Ge": 0.0}, "lowest_empty_state_shares": {"O": 0.57, "Si": 0.02, "Hf": 0.14, "Mg": 0.08, "Ge": 0.19}, "threshold_shift_V": -0.274, "largest_force_left_eV_per_angstrom": 0.118, "dopants": {"Ge": {"effective_coordination_number": 4.17, "oxygen_bond_angstrom": 1.767, "share_of_its_oxygens_on_Si": 0.19, "share_of_its_oxygens_on_Hf": 0.57}, "Mg": {"effective_coordination_number": 4.32, "oxygen_bond_angstrom": 2.018, "share_of_its_oxygens_on_Si": 0.0, "share_of_its_oxygens_on_Hf": 0.88}}, "Si_O_Si_bridges": 45, "oxygens_on_one_Si": 6, "O_O_bonds": 0}, "structure_from_the_learned_potentials": {"cell_angstrom": [10.5, 10.5, 29.0], "elements": "O O O Si O O Si Si O O O O O O Si O O Si Si O O O Si O O Si Si Si Si O O O Si Si O O O O O O O O O Si O Si O O O O O O Si Si Si O Si O Si O Si O O Si O Si Si O O O O O O O Hf O O O Hf O O O Hf O O O O Hf Hf Hf O Hf Hf Hf O Hf Hf O Hf O Hf Hf O O O Hf Hf O O O O O Hf O O O Hf O O O Hf Hf O Hf O Hf Hf O O O O O O O O O Hf O O O O O O O O Mg O O O O Ge Ge Ge O Mg O O Ge Ge O O O O O Ge O", "tags": "0010101110110011100001100000111101010111100011001100110001111111000011002121222112111212221121211121112122122111121222122221211111122211222212121111111111111111111111", "positions_angstrom": [[1.993, 1.491, 8.934], [4.124, 2.274, 7.537], [2.333, 9.066, 12.355], [9.264, 4.665, 6.013], [8.783, 9.045, 10.205], [5.684, 2.677, 5.506], [4.97, 9.002, 9.263], [3.744, 4.378, 11.149], [7.981, 1.045, 10.156], [8.797, 4.752, 7.567], [7.502, 8.74, 12.495], [0.693, 5.854, 9.943], [2.145, 7.383, 7.997], [10.11, 0.345, 8.689], [5.973, 6.116, 9.789], [0.098, 10.054, 12.208], [3.428, 3.563, 9.79], [0.971, 0.713, 7.927], [4.201, 2.12, 5.931], [4.209, 0.537, 5.569], [8.827, 8.846, 6.022], [4.217, 0.499, 12.474], [8.678, 10.379, 9.266], [0.707, 1.694, 6.644], [6.186, 9.282, 6.002], [2.077, 8.446, 6.764], [9.853, 7.606, 6.332], [4.667, 9.713, 6.39], [3.792, 9.523, 11.88], [8.736, 0.586, 17.62], [7.164, 6.898, 10.598], [6.633, 4.893, 8.93], [0.854, 7.152, 8.962], [10.465, 3.713, 13.822], [7.365, 2.613, 7.636], [4.974, 5.384, 10.845], [4.688, 10.034, 7.978], [3.754, 9.385, 10.266], [0.552, 7.186, 12.237], [0.948, 8.431, 10.054], [4.767, 8.374, 12.484], [10.065, 7.369, 7.959], [2.804, 2.816, 5.358], [7.881, 3.848, 8.554], [6.264, 9.363, 10.178], [8.67, 2.306, 10.883], [1.689, 9.894, 7.369], [1.978, 3.761, 7.635], [0.168, 4.556, 12.407], [4.618, 8.273, 16.403], [3.549, 8.567, 6.089], [7.71, 10.076, 8.026], [3.431, 1.864, 12.942], [0.957, 5.724, 11.58], [2.926, 2.761, 8.504], [8.186, 3.61, 5.34], [1.425, 3.113, 6.25], [5.17, 7.359, 8.99], [0.423, 1.168, 12.358], [10.2, 1.886, 11.114], [7.427, 8.476, 10.89], [10.388, 2.072, 13.616], [7.808, 2.795, 12.141], [0.914, 8.696, 11.666], [9.304, 6.249, 5.596], [7.235, 2.443, 6.014], [7.643, 9.903, 6.415], [7.726, 0.898, 5.724], [8.731, 3.525, 9.843], [2.532, 5.327, 11.674], [0.268, 4.088, 5.679], [0.856, 7.983, 5.781], [8.371, 4.794, 23.608], [9.105, 8.124, 19.849], [1.827, 3.041, 23.232], [1.143, 4.073, 14.874], [8.369, 1.294, 23.604], [0.356, 10.042, 21.847], [9.742, 8.291, 22.133], [5.775, 0.839, 16.57], [7.226, 1.222, 19.97], [0.354, 3.043, 21.845], [5.283, 8.275, 18.276], [9.662, 1.448, 19.998], [9.582, 4.813, 20.067], [3.078, 10.049, 21.649], [4.072, 8.256, 19.941], [1.828, 10.042, 23.234], [1.828, 6.54, 23.228], [7.078, 6.541, 23.236], [4.42, 1.648, 19.98], [5.762, 1.065, 18.619], [4.494, 8.294, 22.13], [2.453, 9.724, 19.314], [3.122, 8.294, 23.6], [8.545, 10.166, 19.505], [8.137, 3.037, 19.571], [7.2, 4.873, 19.758], [7.074, 3.041, 23.233], [6.308, 5.153, 16.479], [3.016, 3.046, 19.385], [0.221, 4.754, 18.355], [0.679, 1.293, 23.66], [6.286, 7.193, 14.591], [3.122, 4.791, 23.598], [9.742, 1.292, 22.133], [0.246, 1.509, 18.113], [5.931, 8.295, 23.66], [5.604, 3.041, 21.842], [9.782, 8.633, 16.45], [4.152, 10.216, 18.2], [6.723, 9.648, 18.699], [2.835, 3.618, 15.862], [3.08, 6.543, 21.644], [1.486, 6.255, 17.639], [5.606, 6.543, 21.846], [4.489, 1.291, 22.133], [0.681, 4.794, 23.658], [5.726, 9.996, 14.465], [8.33, 10.042, 21.649], [7.077, 10.042, 23.232], [9.74, 4.792, 22.133], [8.372, 8.292, 23.606], [5.674, 4.884, 18.342], [0.681, 8.289, 23.659], [2.806, 6.402, 19.596], [0.234, 7.987, 18.098], [6.215, 4.749, 13.6], [3.806, 5.394, 15.316], [1.954, 1.264, 19.238], [9.394, 6.322, 18.142], [8.328, 6.542, 21.65], [0.356, 6.541, 21.838], [5.93, 4.792, 23.657], [8.372, 0.096, 14.9], [9.493, 3.175, 18.023], [4.493, 4.792, 22.128], [5.928, 1.291, 23.659], [3.075, 3.037, 21.645], [3.12, 1.293, 23.608], [4.29, 4.737, 20.004], [8.326, 3.045, 21.648], [1.481, 7.93, 19.848], [5.608, 10.043, 21.84], [6.607, 2.334, 14.559], [3.057, 7.097, 16.582], [1.714, 4.656, 19.734], [8.972, 4.112, 14.378], [4.013, 3.518, 17.62], [4.029, 3.227, 12.279], [6.122, 8.539, 13.551], [7.47, 3.547, 13.672], [6.784, 0.744, 15.165], [1.529, 3.2, 17.532], [4.272, 10.118, 16.148], [6.712, 6.934, 18.752], [1.982, 1.541, 12.304], [5.598, 5.636, 14.999], [9.516, 10.312, 16.192], [3.384, 2.129, 14.583], [2.122, 8.762, 17.503], [0.19, 9.945, 18.818], [0.454, 0.802, 16.242], [4.167, 6.404, 18.094], [8.238, 6.413, 19.622], [6.503, 2.973, 18.33]]}, "structure_after_r2SCAN": {"cell_angstrom": [10.5, 10.5, 29.0], "elements": "O O O Si O O Si Si O O O O O O Si O O Si Si O O O Si O O Si Si Si Si O O O Si Si O O O O O O O O O Si O Si O O O O O O Si Si Si O Si O Si O Si O O Si O Si Si O O O O O O O Hf O O O Hf O O O Hf O O O O Hf Hf Hf O Hf Hf Hf O Hf Hf O Hf O Hf Hf O O O Hf Hf O O O O O Hf O O O Hf O O O Hf Hf O Hf O Hf Hf O O O O O O O O O Hf O O O O O O O O Mg O O O O Ge Ge Ge O Mg O O Ge Ge O O O O O Ge O", "tags": "0010101110110011100001100000111101010111100011001100110001111111000011002121222112111212221121211121112122122111121222122221211111122211222212121111111111111111111111", "positions_angstrom": [[1.993, 1.491, 8.934], [4.124, 2.274, 7.537], [2.426, 8.988, 12.358], [9.264, 4.665, 6.013], [8.835, 8.964, 10.101], [5.684, 2.677, 5.506], [4.995, 8.949, 9.217], [3.815, 4.333, 11.132], [8.038, 0.972, 10.185], [8.797, 4.752, 7.567], [7.61, 8.629, 12.372], [0.742, 5.841, 9.941], [2.145, 7.383, 7.997], [10.11, 0.345, 8.689], [5.979, 6.078, 9.727], [0.196, 10.006, 12.171], [3.456, 3.567, 9.763], [0.971, 0.713, 7.927], [4.201, 2.12, 5.931], [4.209, 0.537, 5.569], [8.827, 8.846, 6.022], [4.363, 0.373, 12.369], [8.699, 10.34, 9.249], [0.707, 1.694, 6.644], [6.186, 9.282, 6.002], [2.077, 8.446, 6.764], [9.853, 7.606, 6.332], [4.667, 9.713, 6.39], [3.889, 9.392, 11.846], [9.102, 0.078, 17.464], [7.215, 6.829, 10.479], [6.608, 4.85, 8.871], [0.854, 7.152, 8.962], [10.649, 3.617, 13.809], [7.365, 2.613, 7.636], [5.022, 5.364, 10.828], [4.688, 10.034, 7.978], [3.786, 9.267, 10.237], [0.648, 7.13, 12.242], [0.98, 8.409, 10.056], [4.837, 8.206, 12.43], [10.065, 7.369, 7.959], [2.804, 2.816, 5.358], [7.881, 3.848, 8.554], [6.297, 9.291, 10.126], [8.768, 2.236, 10.859], [1.689, 9.894, 7.369], [1.978, 3.761, 7.635], [0.282, 4.491, 12.404], [5.05, 7.81, 16.249], [3.549, 8.567, 6.089], [7.71, 10.076, 8.026], [3.576, 1.739, 12.819], [1.039, 5.675, 11.572], [2.926, 2.761, 8.504], [8.186, 3.61, 5.34], [1.425, 3.113, 6.25], [5.189, 7.314, 8.914], [0.546, 1.114, 12.283], [10.315, 1.848, 11.047], [7.487, 8.394, 10.78], [10.539, 1.984, 13.566], [7.967, 2.625, 12.173], [0.998, 8.639, 11.67], [9.304, 6.249, 5.596], [7.235, 2.443, 6.014], [7.643, 9.903, 6.415], [7.726, 0.898, 5.724], [8.717, 3.48, 9.843], [2.611, 5.274, 11.678], [0.268, 4.088, 5.679], [0.856, 7.983, 5.781], [8.802, 4.275, 23.445], [9.518, 7.618, 19.684], [2.257, 2.522, 23.069], [1.366, 3.908, 14.836], [8.799, 0.776, 23.44], [0.786, 9.524, 21.684], [10.172, 7.773, 21.97], [6.126, 0.374, 16.499], [7.655, 0.722, 19.841], [0.784, 2.525, 21.682], [5.685, 7.78, 18.141], [10.09, 0.938, 19.817], [10.024, 4.24, 19.912], [3.509, 9.53, 21.486], [4.474, 7.738, 19.803], [2.258, 9.523, 23.071], [2.258, 6.022, 23.065], [7.509, 6.023, 23.073], [4.821, 1.157, 19.83], [6.182, 0.555, 18.518], [4.924, 7.775, 21.967], [2.837, 9.221, 19.178], [3.552, 7.775, 23.437], [8.957, 9.656, 19.353], [8.56, 2.531, 19.41], [7.642, 4.374, 19.574], [7.505, 2.522, 23.07], [6.63, 4.847, 16.331], [3.421, 2.543, 19.224], [0.613, 4.241, 18.197], [1.109, 0.774, 23.497], [6.59, 6.864, 14.295], [3.552, 4.272, 23.435], [10.172, 0.773, 21.97], [0.631, 0.99, 17.908], [6.361, 7.777, 23.497], [6.034, 2.522, 21.679], [10.118, 8.128, 16.301], [4.554, 9.693, 18.11], [7.132, 9.138, 18.582], [3.097, 3.361, 15.764], [3.511, 6.025, 21.481], [1.875, 5.745, 17.458], [6.037, 6.025, 21.683], [4.919, 0.772, 21.97], [1.111, 4.276, 23.495], [5.911, 9.753, 14.336], [8.76, 9.524, 21.486], [7.507, 9.523, 23.069], [10.17, 4.274, 21.97], [8.802, 7.773, 23.443], [6.072, 4.395, 18.191], [1.111, 7.771, 23.496], [3.215, 5.899, 19.445], [0.624, 7.481, 17.911], [6.34, 4.365, 13.572], [4.075, 5.136, 15.202], [2.359, 0.761, 19.022], [9.783, 5.807, 18.013], [8.759, 6.023, 21.487], [0.786, 6.023, 21.675], [6.36, 4.273, 23.494], [8.624, -0.416, 14.77], [9.88, 2.664, 17.841], [4.923, 4.273, 21.965], [6.358, 0.773, 23.496], [3.505, 2.519, 21.482], [3.551, 0.775, 23.445], [4.717, 4.235, 19.843], [8.756, 2.527, 21.485], [1.871, 7.412, 19.665], [6.038, 9.524, 21.677], [7.028, 2.024, 14.674], [3.422, 6.686, 16.434], [2.135, 4.146, 19.558], [9.169, 3.995, 14.402], [4.362, 3.125, 17.457], [4.14, 3.129, 12.185], [6.263, 8.293, 13.419], [7.702, 3.312, 13.734], [7.1, 0.367, 15.074], [1.887, 2.696, 17.355], [4.612, 9.655, 16.084], [7.096, 6.445, 18.647], [2.114, 1.448, 12.198], [5.844, 5.396, 14.911], [9.826, 9.799, 16.015], [3.583, 1.95, 14.453], [2.517, 8.287, 17.332], [0.585, 9.431, 18.648], [0.778, 0.269, 16.03], [4.553, 5.939, 17.944], [8.633, 5.929, 19.468], [6.885, 2.479, 18.196]]}, "run_times": ["melt and quench of 2 cells with the learned potential PET-MAD, 64 runs (166 atoms): 1,960 to 6,501 s each on 4 vCPUs (AMD EPYC, Intel Xeon).", "r²SCAN relaxation, 128 runs (166 atoms): 92 to 930 s each on 16 vCPUs (AMD EPYC, Intel Xeon).", "HSE06 single point, 4 runs (166 atoms): 463 to 975 s each on 16 vCPUs (AMD EPYC, Intel Xeon)."]}